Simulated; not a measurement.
{"formula": "Mo3Ge", "space_group": "Pm-3n", "property": "lattice thermal conductivity", "of": {"temperature_K": 300}, "method": {"name": "the phonons' Boltzmann equation with three-phonon, four-phonon and isotope scattering but none by electrons, and wave-like tunnelling between branches, on forces from r²SCAN", "program": "The DFT code, phono3py 4.13 and FourPhonon 1.3, with our own scripts for the force constants", "known_error": "In our test on six metals, against the lattice's part in published calculations that have the electrons' scattering, three came within 15% and three were about 2 to 4 times too high, and four carbides and nitrides that we checked for their high values were 4 to 9 times too high."}, "notes": ["The conductivity is a mean over directions, for the perfect lattice as it is at 0 K, whether or not that survives to this temperature.", "The force constants were fitted to the forces in 62 randomly displaced supercells, without the long-range forces of Born charges, which need a gap.", "In r²SCAN the crystal has no gap, or one of under 0.1 eV. Heat that electrons carry, which is most of a good metal's, is left out, and so is their scattering of phonons. In our test, InAs, InSb and black phosphorus, whose calculated gaps are under 0.1 eV, came within 13% of their measured conductivities. Cu, TiC and θ-TaN came within 15% of the lattice's part in published calculations that have that scattering, but W was 4 times as high. Al was about 2 to 3.5 times as high as published even without it.", "The strongest bonds set the cubic forces' share, which says little of a loosely held atom.", "The carriers' medians are weighted by the heat that each mode carries, and that of the free path needn't be the product of the other two. These medians follow whichever modes still carry the heat, so more scattering can raise them.", "Branches are counted from the lowest at each wavevector.", "The phonons' mesh has 1,331 wavevectors, and a listed mode's share of the heat is that of all its equivalent wavevectors together. The modes nearest Γ also stand for the longer waves that the mesh misses, so their shares, and those of the lowest frequencies, depend on the mesh.", "Tunnelling between branches is in the conductivity, and is left out of the shares of the heat and of the medians. Tunnelling isn't calculated again for any figure in grains, with one isotope or without four-phonon scattering.", "The grains' walls are taken to scatter every phonon.", "The heat capacity and the diffusivity too are the vibrations' alone.", "The supercells' electrons are smeared by 0.2 eV, which weakens any anomaly that comes from the Fermi surface.", "Wavevectors q are in the reciprocal axes of the conventional cell."], "caution": "Some of these results are doubtful; see the notes after them.", "structure": {"cell": {"a": 4.934}, "sites": [["Mo", "6c", 0.25, 0, 0.5], ["Ge", "2a", 0, 0, 0]], "relaxed_in": "r²SCAN", "starting_structure": "a calculated one from the Materials Project"}, "values": {"conductivity_W_per_m_K": 27, "isotopically_pure_conductivity_W_per_m_K": 37, "conductivity_in_100_nm_grains_W_per_m_K": 17, "lattice_thermal_diffusivity_mm2_per_s": 10, "isochoric_heat_capacity_MJ_per_m3_K": 2.55, "heat_carriers": {"median_free_path_nm": 36, "median_speed_km_per_s": 2.9, "median_lifetime_ps": 15, "percent_of_heat_capacity_that_carries_half_the_heat": 5.2}, "frequency_below_which_heat_is_carried_cm-1": {"50%": 123, "90%": 219}, "percent_of_heat_by_frequency_cm-1": {"0 to 25": 4, "25 to 50": 9, "50 to 75": 11, "75 to 100": 13, "100 to 125": 14, "125 to 150": 12, "150 to 175": 12, "175 to 200": 9, "200 to 225": 8, "225 to 250": 4, "over 250": 4}, "percent_of_heat_by_branch": {"1": 18, "2": 16, "3": 22, "4": 4, "5": 3, "6": 2, "7 to 24": 36}, "modes_that_carry_the_most_heat": [{"branch": 3, "at": "q = (1/11, 1/11, 0)", "equivalent_wavevectors": 12, "frequency_cm-1": 56, "speed_km_per_s": 6.2, "lifetime_ps": 44, "percent_of_heat": 3.3}, {"branch": 3, "at": "q = (1/11, 0, 0)", "equivalent_wavevectors": 6, "frequency_cm-1": 41, "speed_km_per_s": 6.6, "lifetime_ps": 57, "percent_of_heat": 2.7}, {"branch": 3, "at": "q = (2/11, 1/11, 0)", "equivalent_wavevectors": 24, "frequency_cm-1": 87, "speed_km_per_s": 5.8, "lifetime_ps": 22, "percent_of_heat": 2.2}, {"branch": 1, "at": "q = (1/11, 0, 0)", "equivalent_wavevectors": 6, "frequency_cm-1": 20, "speed_km_per_s": 3.3, "lifetime_ps": 180, "percent_of_heat": 2.1}, {"branch": 2, "at": "q = (1/11, 0, 0)", "equivalent_wavevectors": 6, "frequency_cm-1": 20, "speed_km_per_s": 3.3, "lifetime_ps": 180, "percent_of_heat": 2.1}, {"branch": 3, "at": "q = (1/11, 1/11, 1/11)", "equivalent_wavevectors": 8, "frequency_cm-1": 67, "speed_km_per_s": 6.1, "lifetime_ps": 48, "percent_of_heat": 2.0}, {"branch": 3, "at": "q = (2/11, 1/11, 1/11)", "equivalent_wavevectors": 24, "frequency_cm-1": 94, "speed_km_per_s": 5.7, "lifetime_ps": 20, "percent_of_heat": 1.9}, {"branch": 1, "at": "q = (1/11, 1/11, 0)", "equivalent_wavevectors": 12, "frequency_cm-1": 28, "speed_km_per_s": 3.2, "lifetime_ps": 80, "percent_of_heat": 1.6}], "heat_capacity_weighted_anharmonic_linewidth_percent_of_frequency": 0.22, "cubic_forces_at_classical_thermal_displacements_percent_of_harmonic": 10, "four_phonon_percent_of_heat_carrying_phonons_scattering": 4, "tunnelling_percent_of_conductivity": 2}, "ground_state": {"method": "r²SCAN", "program": "dft", "energy_above_hull_meV_per_atom": 0, "magnetic_order": "none"}, "notes_on_the_results": {"notes": ["Its phonons live so long that scattering by electrons, which is left out, may well dominate. So the conductivity may be several times too high, and fall too fast with temperature.", "The conductivity would be 5% higher without four-phonon scattering, and 3% lower in the relaxation-time approximation.", "Our own correction for the longest sound waves, which phono3py's mesh samples poorly, gives 6% of the conductivity.", "A separate calculation of its harmonic spectrum, by frozen waves, found no imaginary mode at its own wavevectors."]}, "run_times": {"this_property": ["Drawing of randomly displaced supercells: 1 s on 4 vCPUs (Intel Xeon).", "r²SCAN single point, 66 runs: from 9 s (24 atoms, 48 k-points) to 2.8 min (40 atoms, 45 k-points) on 16 vCPUs, summing to 30 min.", "phono3py and FourPhonon, phonon Boltzmann transport with three-phonon scattering and randomly sampled four-phonon processes, after a fit of force constants to given forces (8 atoms, 1,331 three-phonon q-points): 69 s on 16 vCPUs (AMD EPYC).", "Together these used 8.4 vCPU-hours."]}}